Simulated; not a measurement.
{"fragment": "cyclo[C(CH2CH3)CH2CH2CH2CH]", "formula": "C7H12", "face": "NiSi(010)", "about": "Part of a network of reactions for the thermal atomic layer deposition of NiSi on itself. The slab was cut from the crystal at rev-vdW-DF2's lattice (a = 5.156, b = 3.364, c = 5.600 Å), and is 6.7 Å thick, with its lowest 40% of atoms held and Ni and Si outermost. In rev-vdW-DF2 its surface energy is 16% above that of the lowest face that was tried, (111), at chemical potentials midway between those of the film's equilibria with its two neighbouring solids. In rev-vdW-DF2's tests of this slab with Cl, CO and an adatom, a finer k-mesh than the energies' moved an energy of adsorption by up to 0.01 eV (0.9%), a wider cell (where the site was the same) by 0.05 eV (3.9%), and more held layers by 0.03 eV (2.3%), where the percentages are of those energies' mean size. Large adsorbates in the wide cell also shift the top atoms sideways, by up to 0.5 Å, which those tests don't cover. ", "method": "Plane-wave PAW DFT. rev-vdW-DF2 made the structures and vibrations, from starts that learned potentials proposed, and r²SCAN+rVV10, optB88-vdW and RPBE are single points on those structures. optB88-vdW is close kin to rev-vdW-DF2, so their agreement shows little, and RPBE has no dispersion, so it binds large fragments too weakly. A star marks what is adsorbed. Each fragment is alone in its cell on a clean face, where a film that grows is crowded and rough. Energies are electronic, with no zero-point energy unless they say so. The slab is Ni40Si40, with its lowest 32 atoms held, in a cell of 1.16 nm² by 25 Å, with a dipole correction. Its k-mesh is 2×2 shifted for structures and 3×3 shifted for energies, which are extrapolated from a Gaussian smearing of 0.2 eV. Each energy had a search for lower electronic states. rev-vdW-DF2's also tested for a magnet, and the other methods have spin only where it found one. Free molecules and solids were relaxed in rev-vdW-DF2 too, in cells and meshes of their own, and each method has one cutoff for them and the slab. Atoms count as bonded within 1.22 times the sum of their covalent radii plus 0.1 Å, and hollows of different stacking aren't told apart. Wavenumbers are with the slab held still, so by the reduced mass the stretch of a bond to one of its atoms is too low, by up to about half where that atom is much the lighter.", "search": "The learned potential PET-MAD relaxed 112 starts, which were made by docking it at random sites. It then tried 96 changes to the lowest. Another learned potential relaxed 144 more starts. DFT relaxed 4 of the proposed structures.", "known_errors": ["Against 9 binding energies of H, O and small molecules on Ru, Rh and Ir, derived from measurements, the mean absolute error was 0.33 eV (29% of the mean size) in rev-vdW-DF2, 0.49 (43%) in r²SCAN+rVV10, 0.33 (29%) in optB88-vdW and 0.29 (25%) in RPBE. In rev-vdW-DF2, all of them were too strong. RPBE's error is mostly that of NH₃ and two alkanes, which it binds too weakly or not at all. In rev-vdW-DF2, 7 differences between them of over 0.2 eV (0.61 on average) were 25% off, and 100% had the right sign. So rev-vdW-DF2 missed our pass mark (0.2 eV and 25%, with differences under 50% off and 85% right in sign). Trends between faces are barely tested. No measured case had a halogen, a precursor or a large ligand, or was on Mo or a compound.", "A random 75 early fragments were searched again, about three times as hard and from another seed. In rev-vdW-DF2 that found a state over 0.1 eV lower (3% of a mean formation energy) in 6 of them, by at most 0.8 eV. The larger ones among them had had about 50 to 65 starts on PET-MAD, where later ones have 112."], "first_starts_that_became_something_else_on_PET-MAD": {"cyclo[C(CHCH3)CH2CH2CH2CH]* + H*": 1}, "adsorption_energy_eV": {"reaction": "cyclo[C(CH2CH3)CH2CH2CH2CH](g) → cyclo[C(CH2CH3)CH2CH2CH2CH]*", "rev-vdW-DF2": -1.92, "r²SCAN+rVV10": -2.27, "optB88-vdW": -1.93, "RPBE": -0.39, "range": "1.88 eV, 116% of their mean size (0.35 eV without RPBE)", "signs": "agree"}, "formation_energy_eV": {"reaction": "7 CH4(g) → cyclo[C(CH2CH3)CH2CH2CH2CH]* + 8 H2(g)", "rev-vdW-DF2": 3.96, "r²SCAN+rVV10": 4.39, "optB88-vdW": 3.94, "RPBE": 6.41, "range": "2.47 eV, 53% of their mean size (0.45 eV without RPBE)", "signs": "agree"}, "desorption": {"about": "Whole, by detailed balance with an ideal gas, assuming that every collision sticks with no barrier, on 15 sites a nm². It may react sooner. The adsorbate's atoms vibrate harmonically on a rigid slab, with imaginary modes and those under 50 cm⁻¹ raised to that, which understates the entropy of what is loosely bound.", "°C": [200, 300, 400], "rev-vdW-DF2_zero_point_change_on_adsorbing_eV": 0.0, "free_energy_of_adsorption_at_10_Pa_eV": {"rev-vdW-DF2": [-0.49, -0.19, 0.1], "r²SCAN+rVV10": [-0.84, -0.54, -0.25], "optB88-vdW": [-0.5, -0.21, 0.08]}, "log10_rate_constant_per_s": {"rev-vdW-DF2": [-1.3, 2.2, 4.6], "r²SCAN+rVV10": [-5.0, -0.9, 2.0], "optB88-vdW": [-1.5, 2.0, 4.5], "range": [3.7, 3.1, 2.6]}, "unbound_at_this_structure_or_too_weakly_bound_for_a_rate_in": ["RPBE"]}, "in_rev-vdW-DF2": {"bonded": "C to 1 Si (×2)", "bonds_to_the_slab_Å": {"C8–Si(s)": [1.96], "C9–Si(s)": [1.94]}, "own_bonds_Å": {"C1–C5": 1.53, "C5–C8": 1.55, "C8–C9": 1.56, "C9–C11": 1.55, "C11–C14": 1.55, "C8–C17": 1.53, "C14–C17": 1.54}, "bader_charge_e": -1.18, "bader_charges_e": {"C1": 0.02, "C5": 0.04, "C8": -0.58, "C9": -0.61, "C11": 0.03, "C14": 0.04, "C17": 0.02}, "work_function_eV": {"clean": 5.01, "with_it": 4.39}, "largest_move_of_a_slab_atom_Å": 0.15, "wavenumbers_cm-1": "62 81 101 109 152 182 224 229 277 295 341 467 570 618 699 742 789 810 842 878 912 918 980 985 1009 1038 1051 1062 1114 1149 1167 1177 1205 1234 1255 1273 1281 1301 1353 1379 1410 1423 1436 1438 1452 2640 2834 2896 2911 2929 2935 2952 2968 2971 2984 2996 3011", "poses_and_their_eV_above_it_on_the_structures_mesh": [["C to 1 Si (×2)", 0.0], ["C to 1 Si (×2)", 0.06], ["C to 1 Si (×2)", 0.08]], "structure_Å": "C1 0.00 0.00 3.20; H2 -0.82 0.56 3.68; H3 0.87 0.03 3.88; H4 0.29 0.55 2.29; C5 -0.39 -1.44 2.88; H6 -0.67 -1.96 3.81; H7 0.49 -1.98 2.49; C8 -1.54 -1.59 1.85; C9 -1.97 -3.09 1.77; H10 -1.09 -3.75 1.79; C11 -2.91 -3.32 2.99; H12 -2.36 -3.83 3.80; H13 -3.76 -3.97 2.73; C14 -3.38 -1.91 3.43; H15 -4.48 -1.84 3.51; H16 -2.97 -1.65 4.41; C17 -2.84 -0.95 2.36; H18 -3.58 -0.90 1.51; H19 -2.73 0.09 2.69; Si(s) -0.88 -0.94 0.12; Si(s) -2.89 -3.37 0.08"}, "run_times": ["a search for a fragment's poses with the learned potential PET-MAD (99 atoms): 747 s on 16 vCPUs (AMD EPYC).", "relaxations with a learned potential, and not DFT (99 atoms): 21 s on one shared H100.", "rev-vdW-DF2 relaxation of a slab, 5 runs (80 to 99 atoms): 40 to 354 s each on 16 vCPUs (AMD EPYC, Intel Xeon).", "rev-vdW-DF2 single point on a slab, with a search for lower electronic states, 3 runs (80 to 99 atoms): 38 to 1,233 s each on 16 vCPUs (Intel Xeon).", "r²SCAN+rVV10 single point on a slab, with a search for lower electronic states, 2 runs (80 to 99 atoms): 267 to 477 s each on 16 vCPUs (AMD EPYC, Intel Xeon).", "optB88-vdW single point on a slab, with a search for lower electronic states, 2 runs (80 to 99 atoms): 35 to 116 s each on 16 vCPUs (AMD EPYC, Intel Xeon).", "RPBE single point on a slab, with a search for lower electronic states, 2 runs (80 to 99 atoms): 28 to 48 s each on 16 vCPUs (AMD EPYC).", "rev-vdW-DF2 force constants of an adsorbate by finite differences in the DFT code, 4 runs (99 atoms): 838 to 2,348 s each on 16 vCPUs (Intel Xeon)."]}